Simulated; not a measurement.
{"formula": "Na7Y2(P3O10)(P2O7)2", "space_group": "P2/c", "property": "electric field gradients and quadrupole couplings", "method": {"name": "r²SCAN", "program": "dft", "known_error": "In our tests on 74 crystals, 83 quadrupole couplings of various elements lay typically 10% from the measured ones, and within 25% four times in five, though small ones can be far off."}, "notes": ["The gradients are for atoms at rest. Vzz is the tensor's principal value of largest size. A coupling is the size of eQVzz/h, for the isotope's tabulated quadrupole moment Q (Stone, IAEA, INDC(NDS)-0833, 2021). A site's number counts its element's sites in the structure's order.", "The remaining notes are on the crystal's structure and ground state.", "The gap in r²SCAN is typically 20 to 30% too narrow, by our tests."], "caution": "Some of these results are doubtful; see the notes after them.", "values": {"sites": {"Na1": {"Vzz_1e21_V_per_m2": 1.32, "asymmetry": 0.32, "Vzz_axis": "at 85° to its shortest bond (to O)", "isotope": "23Na", "quadrupole_coupling_size_MHz": 3.31, "highest_NQR_line_MHz": 1.69}, "Na2": {"Vzz_1e21_V_per_m2": -1.08, "asymmetry": 0.81, "Vzz_axis": "at 29° to its shortest bond (to O)", "isotope": "23Na", "quadrupole_coupling_size_MHz": 2.71, "highest_NQR_line_MHz": 1.5}, "Na3": {"Vzz_1e21_V_per_m2": -1.44, "asymmetry": 0.38, "Vzz_axis": "towards a neighbouring O", "isotope": "23Na", "quadrupole_coupling_size_MHz": 3.62, "highest_NQR_line_MHz": 1.85}, "Na4": {"Vzz_1e21_V_per_m2": 0.76, "asymmetry": 0.63, "Vzz_axis": "at 55° to its shortest bond (to O)", "isotope": "23Na", "quadrupole_coupling_size_MHz": 1.92, "highest_NQR_line_MHz": 1.02}, "Y": {"Vzz_1e21_V_per_m2": -4.92, "asymmetry": 0.88}, "P1": {"Vzz_1e21_V_per_m2": -7.45, "asymmetry": 0.48}, "P2": {"Vzz_1e21_V_per_m2": 6.45, "asymmetry": 0.44}, "P3": {"Vzz_1e21_V_per_m2": 5.52, "asymmetry": 0.24}, "P4": {"Vzz_1e21_V_per_m2": 6.86, "asymmetry": 0.31}, "O1": {"Vzz_1e21_V_per_m2": 7.91, "asymmetry": 0.12, "isotope": "17O", "quadrupole_coupling_size_MHz": 4.9, "highest_NQR_line_MHz": 1.47}, "O2": {"Vzz_1e21_V_per_m2": 8.53, "asymmetry": 0.22, "isotope": "17O", "quadrupole_coupling_size_MHz": 5.28, "highest_NQR_line_MHz": 1.57}, "O3": {"Vzz_1e21_V_per_m2": 8.61, "asymmetry": 0.22, "isotope": "17O", "quadrupole_coupling_size_MHz": 5.33, "highest_NQR_line_MHz": 1.58}, "O4": {"Vzz_1e21_V_per_m2": 7.38, "asymmetry": 0.16, "isotope": "17O", "quadrupole_coupling_size_MHz": 4.57, "highest_NQR_line_MHz": 1.36}, "O5": {"Vzz_1e21_V_per_m2": 12.2, "asymmetry": 0.55, "isotope": "17O", "quadrupole_coupling_size_MHz": 7.56, "highest_NQR_line_MHz": 2.15}, "O6": {"Vzz_1e21_V_per_m2": 8.3, "asymmetry": 0.22, "isotope": "17O", "quadrupole_coupling_size_MHz": 5.14, "highest_NQR_line_MHz": 1.53}, "O7": {"Vzz_1e21_V_per_m2": 7.33, "asymmetry": 0.19, "isotope": "17O", "quadrupole_coupling_size_MHz": 4.54, "highest_NQR_line_MHz": 1.35}, "O8": {"Vzz_1e21_V_per_m2": 8.44, "asymmetry": 0.21, "isotope": "17O", "quadrupole_coupling_size_MHz": 5.22, "highest_NQR_line_MHz": 1.55}, "O9": {"Vzz_1e21_V_per_m2": 8.5, "asymmetry": 0.07, "isotope": "17O", "quadrupole_coupling_size_MHz": 5.26, "highest_NQR_line_MHz": 1.58}, "O10": {"Vzz_1e21_V_per_m2": 12.8, "asymmetry": 0.49, "isotope": "17O", "quadrupole_coupling_size_MHz": 7.91, "highest_NQR_line_MHz": 2.27}, "O11": {"Vzz_1e21_V_per_m2": 7.7, "asymmetry": 0.21, "isotope": "17O", "quadrupole_coupling_size_MHz": 4.76, "highest_NQR_line_MHz": 1.42}, "O12": {"Vzz_1e21_V_per_m2": 7.99, "asymmetry": 0.14, "isotope": "17O", "quadrupole_coupling_size_MHz": 4.95, "highest_NQR_line_MHz": 1.48}}}, "structure": {"cell": {"a": 16.144, "b": 5.385, "c": 12.29, "beta": 97.67}, "sites": [["Na", "2e", 0, 0.2205, 0.25], ["Na", "4g", 0.094, 0.3554, 0.9642], ["Na", "4g", 0.3642, 0.3369, 0.1105], ["Na", "4g", 0.4368, 0.2023, 0.485], ["Y", "4g", 0.2255, 0.1512, 0.3144], ["P", "2f", 0.5, 0.9217, 0.25], ["P", "4g", 0.1098, 0.3436, 0.6969], ["P", "4g", 0.2226, 0.1291, 0.5561], ["P", "4g", 0.37, 0.3655, 0.8433], ["O", "4g", 0.0349, 0.443, 0.624], ["O", "4g", 0.106, 0.0761, 0.7354], ["O", "4g", 0.1367, 0.4778, 0.2923], ["O", "4g", 0.1542, 0.0479, 0.4647], ["O", "4g", 0.1865, 0.3555, 0.6224], ["O", "4g", 0.2501, 0.0777, 0.1364], ["O", "4g", 0.2921, 0.2497, 0.5022], ["O", "4g", 0.2985, 0.1868, 0.8487], ["O", "4g", 0.3401, 0.3836, 0.296], ["O", "4g", 0.4226, 0.266, 0.747], ["O", "4g", 0.428, 0.3759, 0.9493], ["O", "4g", 0.4846, 0.0595, 0.1439]], "relaxed_in": "r²SCAN", "starting_structure": "a calculated one from the Materials Project"}, "ground_state": {"method": "r²SCAN", "program": "dft", "energy_above_hull_meV_per_atom": 9, "magnetic_order": "none"}, "notes_on_the_results": {"notes": ["Where the asymmetry is near 1, Vzz's sign and axis say little."]}, "run_times": {"this_property": ["r²SCAN single point with electric field gradients (80 atoms, 36 k-points): 18 s on 16 vCPUs (AMD EPYC)."]}}